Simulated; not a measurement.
{"formula": "Cs3In2I5Br2", "space_group": "I4/mmm", "property": "orbital make-up of the electronic states", "method": {"name": "r²SCAN+rVV10, with Löwdin's projections of the states", "program": "our DFT code", "known_error": "In our tests on 61 crystals, our DFT code and VASP agreed within 0.05 eV on a centre and 1 point on a share nine times in ten, but another choice of orbitals often changes a share by 10 to 60% of itself, and typically moves a centre by 0.1 eV, or by 0.3 for an early metal's d and 0.7 for a metal's p."}, "notes": ["Our DFT code projects the states on free atoms' orbitals, made orthogonal by Löwdin's method, and our own script averages over energy, so counts and shares are approximate.", "A shell's centre is the mean energy of the middle 80% of its filled states, over all its element's atoms, and its marks are the means around their 10% and 90% points. Its count includes its share of the bonds, so a formally empty shell has one too.", "Energies are from the Fermi level, and states are counted down to −17 eV. A shell may have gaps between its marks, so its centre is a mean and needn't be a level. Weight in a distant band can pull a mark far out, and the centre too.", "Densities of states are of both spins, and are converged to about 5%, except beside narrow peaks and in dips. Those at the Fermi level are averaged over about 0.1 eV, so beside a steep edge they take in its tail.", "The empty d shell of Cs isn't projected on, though those of Ca, Sr and Ba are. So the other atoms' figures take in part of that weight, and can read up to about a fifth higher than they would beside one of those three.", "The rest of the states lies in shells that aren't named, such as most elements' outer s, or in no orbital, as between the atoms. Most metals' empty p shells aren't projected on, so their neighbours' counts and shares take in part of that weight.", "These states are calculated without spin–orbit coupling, which would split Br 4p, Cs 5p, I 5p and In 5p."], "caution": "The crystal's structure or ground state is in some doubt; see the notes after the results.", "structure": {"cell": {"a": 5.972, "c": 30.252}, "sites": [["Cs", "2a", 0, 0, 0], ["Cs", "4e", 0, 0, 0.1852], ["In", "4e", 0, 0, 0.3951], ["I", "2b", 0, 0, 0.5], ["I", "8g", 0, 0.5, 0.1], ["Br", "4e", 0, 0, 0.3016]], "relaxed_in": "r²SCAN+rVV10", "starting_structure": "a calculated one from the Alexandria database"}, "values": {"filled_shells": {"Cs 5p": {"electrons_per_atom": 6.0, "centre_eV": -9.19, "lower_mark_eV": -9.2, "upper_mark_eV": -9.1}, "In 5s": {"electrons_per_atom": 1.4, "centre_eV": -4.86, "lower_mark_eV": -9.5, "upper_mark_eV": -0.4}, "In 5p": {"electrons_per_atom": 1.5, "centre_eV": null, "lower_mark_eV": null, "upper_mark_eV": -2.5}, "I 5p": {"electrons_per_atom": 5.4, "centre_eV": -3.0, "lower_mark_eV": -4.9, "upper_mark_eV": -2.1}, "Br 4p": {"electrons_per_atom": 5.6, "centre_eV": -3.11, "lower_mark_eV": -4.2, "upper_mark_eV": -2.5}}, "states_at_the_fermi_level_per_eV_per_atom": 0.15, "mean_states_per_eV_per_atom_in_ranges_from_the_fermi_level": {"−1.5 to 0 eV": 0.096, "−0.3 to 0 eV": 0.15, "0 to 0.3 eV": 0.18, "0 to 1.5 eV": 0.11}, "shares_at_the_fermi_level_percent": {"In 5s": 42, "I 5p": 32, "In 5p": 10, "Br 4p": 8, "the rest": 8}, "states_at_the_fermi_level_per_eV_per_atom_of_its_element": {"In 5s": 0.38, "In 5p": 0.094, "I 5p": 0.12, "Br 4p": 0.07}}, "ground_state": {"method": "r²SCAN+rVV10", "program": "our DFT code", "energy_above_hull_meV_per_atom": 53, "magnetic_order": "none"}, "notes_on_the_results": {"notes": ["Part of In 5p lies far down, among the s bands, which pull its lower mark down to −13.8 eV, and can pull its centre too, which comes out at −6.46 eV, so neither is given as a value.", "Within 1.5 eV of the Fermi level the density of states, per eV and atom and averaged over about 0.1 eV, is highest (0.19) at +0.15 eV. It stays above half of that from −0.78 to +0.83 eV. Within 1.5 eV of the Fermi level it is lowest (0.019) at the upper end of that range.", "The remaining notes are on the crystal's structure and ground state.", "In our runs, under 1% of the halogen-rich crystals that began from a measured structure were metals without moments. So the real crystal may distort, split its valences or take moments, and have a gap, though HSE06 seldom opened one in such a metal's own structure."]}, "run_times": {"this_property": ["Our DFT code, r²SCAN+rVV10 single point with density of states (12 atoms, 6×6×6 k-mesh, 11×11×11 k-mesh for the density of states): 99 s on 16 vCPUs (Intel Xeon)."]}}